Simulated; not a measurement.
{"formula": "Rh2Se3", "space_group": "R-3c", "property": "band gap", "method": {"name": "HSE06, without phonons or spin–orbit coupling, but for the values that name the coupling", "program": "dft", "known_error": "In our tests on 13 compounds of Ru, Rh or Os without moments, to which it gave under 2.3 eV, HSE06's gap was always wider than the measured one, by 0.35 eV on average."}, "notes": ["The change that spin–orbit coupling makes to the gap is from HSE06 made self-consistent with it.", "Coordinates of k are in the reciprocal axes of the conventional cell."], "caution": "The crystal's structure or ground state is in some doubt; see the notes after the results.", "values": {"band_gap_eV": 0.29, "gap_type": "indirect", "valence_top_at": "Γ", "conduction_bottom_at": "zone-boundary point k = (0, 0.5, 1)", "least_direct_gap_eV": 0.65, "least_direct_gap_at": "Γ", "band_gap_with_spin_orbit_eV": 0.24, "least_direct_gap_with_spin_orbit_eV": 0.58}, "structure": {"cell": {"a": 6.299, "c": 16.584}, "sites": [["Rh", "12c", 0, 0, 0.1502], ["Se", "18e", 0.3005, 0, 0.25]], "relaxed_in": "r²SCAN", "starting_structure": "a calculated one from the Alexandria database"}, "ground_state": {"method": "r²SCAN", "program": "dft", "energy_above_hull_meV_per_atom": 5, "band_gap_eV": 0.0, "magnetic_order": "none"}, "notes_on_the_results": {"notes": ["The remaining notes are on the crystal's structure and ground state.", "The crystal lies 5 meV per atom above another structure of this formula, one from the Materials Project in space group Pbcn.", "The ground state's bands, in r²SCAN, touch or overlap only slightly, and that functional can close a real gap."]}, "run_times": {"this_property": ["HSE06 single point with band energies, 2 runs (10 atoms, 108 k-points, bands at 3 k-points): 33 to 39 s each on 16 vCPUs (AMD EPYC).", "HSE06 single point (10 atoms, 108 k-points): 20 s on 16 vCPUs (AMD EPYC).", "r²SCAN+SOC single point with band energies (10 atoms, 162 k-points, with a search for the band edges over many further k-points): 12 s on 16 vCPUs (AMD EPYC).", "HSE06+SOC single point (10 atoms, 108 k-points): 4.1 min on 16 vCPUs (AMD EPYC).", "HSE06+SOC single point with band energies (10 atoms, 108 k-points, bands at 3 k-points): 3.9 min on 32 vCPUs (AMD EPYC).", "Together these used 3.6 vCPU-hours."]}}